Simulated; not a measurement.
{"formula": "ScCl5", "space_group": "P2/m", "property": "electric field gradients and quadrupole couplings", "method": {"name": "r²SCAN+rVV10", "program": "dft", "known_error": "In our tests on 74 crystals, 83 quadrupole couplings of various elements lay typically 10% from the measured ones, and within 25% four times in five, though small ones can be far off."}, "notes": ["The gradients are for atoms at rest. Vzz is the tensor's principal value of largest size. A coupling is the size of eQVzz/h, for the isotope's tabulated quadrupole moment Q (Stone, IAEA, INDC(NDS)-0833, 2021). A site's number counts its element's sites in the structure's order.", "The remaining notes are on the crystal's structure and ground state.", "The gap of a halide in r²SCAN+rVV10 is typically 25 to 35% too narrow, by our tests."], "caution": "Some of these results are doubtful; see the notes after them.", "values": {"sites": {"Sc": {"Vzz_1e21_V_per_m2": 1.52, "asymmetry": 0.94, "isotope": "45Sc", "quadrupole_coupling_size_MHz": 8.08, "highest_NQR_line_MHz": 1.57}, "Cl1": {"Vzz_1e21_V_per_m2": 10.5, "asymmetry": 0.23, "Vzz_axis": "along b (towards a neighbouring Sc)", "isotope": "35Cl", "quadrupole_coupling_size_MHz": 20.8, "highest_NQR_line_MHz": 10.5}, "Cl2": {"Vzz_1e21_V_per_m2": -6.34, "asymmetry": 0.49, "Vzz_axis": "along b", "isotope": "35Cl", "quadrupole_coupling_size_MHz": 12.5, "highest_NQR_line_MHz": 6.5}, "Cl3": {"Vzz_1e21_V_per_m2": 56.1, "asymmetry": 0.01, "Vzz_axis": "towards a neighbouring Cl", "isotope": "35Cl", "quadrupole_coupling_size_MHz": 111, "highest_NQR_line_MHz": 55.5}}}, "structure": {"cell": {"a": 3.658, "b": 4.992, "c": 9.031, "beta": 93.1}, "sites": [["Sc", "1a", 0, 0, 0], ["Cl", "1b", 0, 0.5, 0], ["Cl", "2m", 0.4756, 0, 0.8131], ["Cl", "2n", 0.0828, 0.5, 0.3967]], "relaxed_in": "r²SCAN+rVV10", "starting_structure": "a calculated one from the Alexandria database"}, "ground_state": {"method": "r²SCAN+rVV10", "program": "dft", "energy_above_hull_meV_per_atom": 65, "magnetic_order": "none"}, "notes_on_the_results": {"notes": ["By Löwdin's projections, Cl1's p orbital along the axis of Vzz holds 1.73 electrons, and the two across it 1.89 each on average; Cl2's p orbital along the axis of Vzz holds 1.87 electrons, and the two across it 1.78 each on average; Cl3's p orbital along the axis of Vzz holds 1.06 electrons, and the two across it 1.98 each on average. These counts move charge from anions to cations, so they compare only between sites with like neighbours, and to about 0.03 electron. In our tests such counts followed large changes of a gradient, but not always those of about 10%.", "Where the asymmetry is near 1, Vzz's sign and axis say little.", "The remaining notes are on the crystal's structure and ground state.", "The crystal's relaxation began in space group Pm with 6 atoms in the primitive cell, and ended within 0.03 Å of the higher symmetry of space group P2/m."]}, "run_times": {"this_property": ["r²SCAN+rVV10 single point with electric field gradients (6 atoms, 224 k-points): 13 s on 4 vCPUs (Intel Xeon).", "r²SCAN+rVV10 single point (6 atoms, 224 k-points): 15 s on 4 vCPUs (Intel Xeon).", "Together these used 1.9 vCPU-minutes."]}}